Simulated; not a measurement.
{"formula": "HfSi", "space_group": "Pnma", "property": "relaxed structure and ground state", "method": {"name": "vdW-DF-cx", "program": "VASP 6.6.1", "in_general": "The crystal is relaxed with density functional theory in VASP, a plane-wave PAW code, using vdW-DF-cx, a nonlocal van der Waals functional, with spin. DFT starts from a learned potential's guess (PET-MAD or PET-OMat) where that lies near the starting structure, and from the starting structure too where the guess goes far. A few collinear magnetic orders are tried wherever a moment survives, and the relaxation keeps the starting symmetry unless such an order lowers it. All this is at 0 K, for perfectly ordered crystals, without zero-point energy, spin–orbit coupling or a Hubbard U. VASP gives the energies, forces and stresses, and our own optimiser moves the atoms and the cell, with the stress corrected for the finite cutoff."}, "structure": {"cell": {"a": 6.849, "b": 3.766, "c": 5.217}, "sites": [["Hf", "4c", 0.1753, 0.25, 0.1259], ["Si", "4c", 0.0436, 0.25, 0.6406]], "relaxed_in": "vdW-DF-cx", "starting_structure": "a measured one from the Crystallography Open Database", "before_relaxation": {"space_group": "Pnma", "cell": {"a": 6.889, "b": 3.772, "c": 5.223}, "sites": [["Hf", "4c", 0.178, 0.25, 0.124], ["Si", "4c", 0.04, 0.25, 0.63]]}}, "values": {"volume_Å3_per_atom": 16.82, "density_g_per_cm3": 10.2, "formation_energy_eV_per_atom": -0.86, "band_gap_eV": 0.0, "magnetic_order": "none"}, "measured": ["Measured at an unlisted temperature: a = 6.889 Å, b = 3.772 Å and c = 5.223 Å (Russian Metallurgy, page 128, 1969; COD 1538648). The relaxed volume is 0.8% smaller. In the measured cell, the relaxed fractional coordinates put every atom within 0.07 Å of its measured place."], "notes_on_the_results": {"notes": ["Relaxed HfSi: space group Pnma, 8 atoms in the primitive cell, 16.82 Å³ per atom, 10.20 g/cm³", "Neighbours: Hf has 7 Si at 2.69 to 2.88 Å and 10 Hf at 3.32 to 3.77 Å. Si has 2 Si at 2.46 Å and 7 Hf at 2.69 to 2.88 Å.", "Formation energy: −0.860 eV per atom, from hcp Hf (space group P6_3/mmc) and Si (space group Fd-3m).", "Magnetism: no moments. No lower state came from starting with parallel spins.", "Band gap (vdW-DF-cx): none, as the valence and conduction bands overlap, by at least 0.57 eV. The density of states at the Fermi level, averaged over about 0.1 eV, is 0.20 per eV per atom."]}, "run_times": {"this_calculation": ["VASP, vdW-DF-cx single point, 4 runs (8 atoms): from 26 s (36 k-points, spin-polarised, light settings) to 65 s (360 k-points) on 16 vCPUs (AMD EPYC), summing to 3.0 min.", "The learned potential PET-OMat, finite-difference Hessian to precondition DFT's relaxation, 2 runs (8 atoms): 8 s each on 4 vCPUs (Intel Xeon).", "VASP, vdW-DF-cx relaxation, 2 runs (8 atoms): 95 s (144 k-points, 4 steps) and 2.3 min (360 k-points, 3 steps) on 16 vCPUs (AMD EPYC).", "VASP, vdW-DF-cx single point with band energies (8 atoms, 336 k-points, bands at 758 k-points): 4.1 min on 16 vCPUs (AMD EPYC).", "Together these used 3.0 vCPU-hours."]}}